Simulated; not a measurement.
{"formula": "Bi2ZnO4", "space_group": "C2/m", "property": "spin–orbit splittings at the band edges", "method": {"name": "r²SCAN with spin–orbit coupling", "program": "dft", "known_error": "In our tests on 11 semiconductors with no atom heavier than tellurium, r²SCAN's split-off energies were typically 5% under the measured ones (in Carrier and Wei, arXiv:cond-mat/0403409), while its gaps are usually too narrow, and its spin splittings have had only one test against measurement (Sakano et al., arXiv:1205.3005)."}, "notes": ["The bands, and so the gap, were made self-consistent with spin–orbit coupling, with no atom moved.", "The crystal has an inversion, which with time reversal keeps every level twofold, so no band's spins are split.", "Coordinates of k are in the reciprocal axes of the conventional cell.", "The remaining notes are on the crystal's structure and ground state.", "The gap of an oxide of Zn, Cd, In or tetravalent Sn in r²SCAN is often half the real one."], "caution": "The crystal's structure or ground state is in some doubt; see the notes after the results.", "values": {"r²SCAN_gap_without_the_coupling_eV": 2.23, "r²SCAN_gap_with_the_coupling_eV": 2.14, "valence_top_at": "zone-boundary point k = (1, 0, −0.5)", "conduction_bottom_at": "zone-boundary point k = (1, 0, 0)", "valence_spin_splitting_meV": 0, "valence_spin_splitting_coefficient_α_eV_Å": 0, "conduction_spin_splitting_meV": 0, "conduction_spin_splitting_coefficient_α_eV_Å": 0}, "structure": {"cell": {"a": 10.321, "b": 3.416, "c": 6.657, "beta": 116.09}, "sites": [["Bi", "4i", 0.2024, 0, 0.7278], ["Zn", "2a", 0, 0, 0], ["O", "4i", 0.1691, 0, 0.2997], ["O", "4i", 0.376, 0, 0.0575]], "relaxed_in": "r²SCAN", "starting_structure": "a calculated one from the Materials Project"}, "ground_state": {"method": "r²SCAN", "program": "dft", "energy_above_hull_meV_per_atom": 61, "magnetic_order": "none"}, "notes_on_the_results": {"notes": ["Without the coupling, neither edge is a threefold level that lies clear of the other bands, so no split-off energy is given.", "The remaining notes are on the crystal's structure and ground state.", "The crystal's relaxation began in space group P-1 with 14 atoms in the primitive cell, and ended within 0.03 Å of the higher symmetry of space group C2/m.", "Another structure of this formula, one built by analogy with a form of ZnSb₂O₄, in space group P4_2/mbc, lies 12 meV per atom below the crystal."]}, "run_times": {"this_property": ["r²SCAN+SOC single point with band energies (7 atoms, 108 k-points, with a search for the band edges over many further k-points): 7 s on 16 vCPUs (AMD EPYC)."]}}